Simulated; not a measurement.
{"formula": "Fe6Al2B", "space_group": "P-62m", "property": "magnetic ground state among collinear orders", "method": {"name": "r²SCAN", "program": "dft", "known_error": "On metals of V to Ni other than oxides and halides in our tests, it told rightly whether a magnet has a net moment or is an antiferromagnet in 82 of 96, made strong magnets' net moments 14% too large on average, and gave moments to 13 of 22 that have no magnetic order. Its competing phases and elements may have used one too. Put on one zero, their energies agreed within 0.13 meV per atom in nine of ten, but about one magnetic run in fifty ended in another state."}, "notes": ["The moments are spins alone, and a site's is that within a sphere whose radius is about 0.4 of its atom's shortest bond.", "A label such as Fe1 counts that element's sites, in the structure's order.", "Moments that are too large can reverse the polarisation's sign, as they do in iron.", "r²SCAN puts the magnetic metals Cr, Fe and Co too low in energy beside many of their compounds, so one that has been made can seem unstable, most of all where that element is among its competing phases.", "In our tests r²SCAN made most magnetic metals' net moments too large, a few by over half. A weak moment can be several times too large, and even a large one may not be real."], "caution": "Some of these results are doubtful; see the notes after them.", "values": {"magnetic_order": "ferromagnetic", "kind_of_order_is_decided_in_this_method": true, "net_moment_μB_per_formula_unit": 14.52, "magnetisation_T": 1.63, "site_moments_μB": {"Fe1": 2.44, "Fe2": 2.62, "Al": -0.11, "B": -0.21}, "spin_polarisation_at_fermi_level_percent": -67, "list_of_orders": [{"order": "parallel spins", "energy_meV_per_magnetic_atom": 0}, {"order": "spins opposed in none of the Fe1–Fe2 pairs at 2.51 Å, 2/3 at 2.95 Å and 2/3 of the Fe2–Fe2 pairs at 3.58 Å", "energy_meV_per_magnetic_atom": 55}, {"order": "spins opposed in half of the Fe1–Fe2 pairs at 2.51 Å, half at 2.95 Å and none of the Fe2–Fe2 pairs at 3.58 Å", "energy_meV_per_magnetic_atom": 258}, {"order": "spins opposed in all of the Fe1–Fe2 pairs at 2.51 Å, 1/3 at 2.95 Å and 2/3 of the Fe2–Fe2 pairs at 3.58 Å", "energy_meV_per_magnetic_atom": 515}]}, "structure": {"cell": {"a": 6.435, "c": 2.892}, "sites": [["Fe", "3f", 0.2391, 0, 0], ["Fe", "3g", 0.6386, 0, 0.5], ["Al", "2c", "1/3", "2/3", 0], ["B", "1b", 0, 0, 0.5]], "relaxed_in": "r²SCAN", "starting_structure": "a calculated one from the Alexandria database"}, "ground_state": {"method": "r²SCAN", "program": "dft", "energy_above_hull_meV_per_atom": 64}, "notes_on_the_results": {"notes": ["By their coarse meshes of k-points, the list's energies can be several meV off.", "The polarisation is averaged over about 0.1 eV, and is negative since it favours the minority spin.", "This is the lowest state found from ten collinear starts. The list's distances and energies, per Fe, are from rougher runs with fewer k-points, on the structure relaxed from parallel spins. With the two compared states relaxed and with the full k-points, the best other state lies 44 meV per Fe higher. The list leaves out further states, from +285 up."]}}